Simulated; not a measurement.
{"material": "amorphous Al₃₈La₃₈Zr₂₄ oxide", "family": "optical oxide films and glasses", "design": {"base": "Al", "second": "Zr", "second_percent": 24, "third": "La", "third_percent": 38, "fourth": null, "fourth_percent": 0}, "nominal_atomic_percent": {"Al": 14.5, "La": 14.5, "O": 61.83, "Zr": 9.16}, "method": "One cell of this glass, which learned potentials quenched from the melt and DFT then relaxed. One cell's values scatter about the glass's. Springs kept the hot anions from pairing. So fast a quench leaves more disorder than a real glass has, and the composition may really crystallise or unmix. VASP then calculated the cells in r²SCAN+rVV10 at one k-point, without spin. A cell counts as relaxed if no force is over 0.15 eV/Å. A learned potential proposes how the ions follow a strain or a field, and directions in which it slides are pinned. That can leave one cell's modulus a fifth too high. The moduli are Voigt's averages, an upper bound. Neighbours are counted within 1.32 times the cation's usual distance to its three nearest anions, and their means are over the cations. The mean bond length averages each kind of bond's median. The formation energy is from the elements' crystals and molecules, whose runs had their own cutoff and k-meshes, with no correction. The electrons' responses are plain r²SCAN's. The spectrum is of independent electrons on a finer mesh, with the empty bands raised by HSE06's shift. Tauc's line is fitted where α is 30,000 to 200,000 per cm, and no gap is given where it ends well below the cells' lowest transitions. The index is at 633 nm, from ε∞ in a finite field, with that spectrum's dispersion.", "check_against_measurements": {"summary": "Against measurements on dense films and bulk glasses of oxides and oxynitrides, this method's mean error, and its root-mean-square error in a change, were: density 1% low and 5% (45 cases); Young's modulus 18% low and 21% (29 cases); index 1% high and 3% (34 cases); dielectric constant κ 3% low and 37% (76 cases); Tauc gap 13% low and 23% (31 cases, and 1 with no value). Over amorphous materials of all sorts, they were 1% high and 2% for 50 bond lengths, and 1% high and 13% for 53 coordination numbers. No formation energy or thermal conductivity was compared.", "properties": {"density": {"bar": "met", "least_change_taken_as_resolved": "12%"}, "Young's modulus": {"bar": "missed, with an error in a change of 21% (23% among films), against a bar of 11% and 64% for predicting no change", "least_change_taken_as_resolved": "26%"}, "refractive index": {"bar": "missed, with an error in a change of 4.1% among films, against a bar of 3.5% and 19% for predicting no change", "least_change_taken_as_resolved": "7%"}, "dielectric constant κ": {"bar": "missed, with an error in a change of 37% (45% among films), against a bar of 15% and 90% for predicting no change", "least_change_taken_as_resolved": "57%"}, "Tauc gap": {"bar": "missed, with an error in a change of 23%, against a bar of 9% and 39% for predicting no change", "least_change_taken_as_resolved": "26%"}, "mean bond length": {"bar": "missed, with an error in a change of 2.7% among films, against a bar of 2% and 22% for predicting no change", "least_change_taken_as_resolved": "4%"}, "mean coordination number": {"bar": "missed, with an error in a change of 13% (15% among films), against a bar of 10% and 69% for predicting no change", "least_change_taken_as_resolved": "17%"}}}, "known_limit": "In the comparison with measurements, five of nine films with much La or Zr had a calculated κ of 1.6 to 1.8 times the measured one, though two of LaLuO₃ had a third too little. So a rise in κ that comes from adding either may not be real.", "atoms_in_the_cell": {"Al": 14, "La": 14, "O": 60, "Zr": 9}, "density_g_per_cm3": 5.197, "youngs_modulus_gpa": 110.12, "mean_coordination": 6.0, "mean_bond_length_angstrom": 2.222, "formation_energy_ev_per_atom": -3.56, "static_dielectric_constant": 17.525, "refractive_index": 1.977, "tauc_gap_ev": 5.438, "bulk_modulus_gpa": 94.913, "shear_modulus_gpa": 42.139, "electronic_dielectric_constant": 3.805, "hse06_gap_between_levels_at_gamma_ev": 5.064, "failures": [], "structure_from_the_learned_potential": {"cubic_cell_side_angstrom": 10.968, "positions_angstrom": {"Al": [[9.015, 5.04, 10.475], [8.726, 0.486, 7.654], [6.104, 0.282, 5.988], [1.813, 8.277, 2.015], [0.442, 0.356, 6.218], [4.413, 3.964, 7.033], [2.165, 4.014, 8.652], [1.085, 2.231, 10.955], [6.544, 5.347, 3.502], [8.222, 9.572, 10.131], [6.466, 4.651, 0.998], [0.108, 6.318, 3.86], [9.062, 2.923, 1.082], [0.256, 4.412, 1.745]], "La": [[9.11, 7.7, 1.68], [0.005, 0.393, 2.775], [1.01, 10.042, 9.291], [5.563, 8.136, 2.012], [5.974, 6.306, 8.89], [8.452, 2.466, 4.853], [8.967, 9.202, 5.135], [2.852, 6.69, 10.748], [3.421, 0.135, 0.71], [6.656, 2.405, 9.351], [6.712, 0.678, 1.821], [5.428, 9.773, 8.935], [2.322, 7.006, 7.103], [1.225, 3.388, 5.253]], "O": [[9.808, 4.113, 6.122], [6.852, 8.639, 4.214], [2.794, 2.415, 0.263], [4.778, 4.863, 0.27], [4.434, 1.902, 2.124], [6.214, 9.595, 6.652], [9.208, 5.361, 8.464], [1.057, 4.557, 7.384], [3.299, 10.929, 9.08], [10.592, 1.524, 4.983], [3.872, 2.742, 5.865], [1.998, 8.776, 0.338], [4.519, 7.829, 7.652], [8.863, 1.781, 2.479], [5.612, 4.176, 2.6], [9.464, 9.659, 2.904], [3.489, 2.959, 8.279], [9.921, 9.212, 10.14], [9.892, 6.551, 10.655], [5.602, 0.668, 10.673], [5.347, 6.496, 4.074], [2.005, 9.804, 2.784], [6.211, 1.345, 4.451], [7.282, 5.203, 10.466], [3.095, 4.01, 3.541], [5.493, 1.018, 7.556], [3.195, 7.139, 2.334], [9.656, 7.51, 6.834], [0.412, 7.29, 2.416], [2.05, 10.352, 6.778], [0.88, 7.731, 8.78], [1.508, 6.332, 4.904], [9.5, 4.684, 1.282], [3.527, 8.176, 5.048], [3.821, 5.363, 6.072], [9.464, 6.807, 4.333], [7.603, 4.698, 4.684], [9.255, 3.26, 10.15], [7.86, 0.01, 9.116], [1.286, 1.753, 7.042], [7.225, 2.955, 0.806], [7.492, 9.432, 0.749], [3.098, 5.499, 8.844], [5.923, 4.14, 7.865], [4.239, 0.113, 5.477], [0.922, 0.51, 0.14], [1.84, 4.827, 1.091], [4.909, 10.225, 2.295], [2.304, 1.123, 4.078], [6.926, 6.65, 6.605], [0.455, 10.032, 4.916], [0.037, 2.687, 1.326], [7.739, 8.164, 9.137], [4.885, 7.894, 10.598], [0.85, 3.234, 9.539], [0.134, 4.607, 3.461], [10.268, 10.679, 7.436], [7.131, 6.128, 2.01], [8.784, 2.234, 7.722], [7.955, 0.356, 6.066]], "Zr": [[4.215, 1.828, 4.12], [5.602, 7.935, 5.739], [10.203, 3.603, 8.164], [9.795, 7.501, 8.881], [3.334, 1.052, 7.338], [8.715, 5.845, 6.065], [3.661, 3.733, 1.508], [2.558, 9.993, 4.751], [3.379, 5.976, 4.105]]}}, "structure_relaxed_by_dft": {"cubic_cell_side_angstrom": 10.945, "positions_angstrom": {"Al": [[9.035, 4.997, 10.406], [8.684, 0.451, 7.625], [6.075, 0.271, 5.965], [1.802, 8.275, 2.02], [0.431, 0.353, 6.219], [4.401, 3.961, 7.003], [2.177, 4.027, 8.651], [1.079, 2.258, 0.001], [6.547, 5.354, 3.493], [8.193, 9.53, 10.116], [6.473, 4.663, 0.981], [0.102, 6.299, 3.85], [9.042, 2.909, 1.08], [0.245, 4.427, 1.731]], "La": [[9.105, 7.674, 1.628], [0.016, 0.397, 2.767], [0.976, 10.046, 9.29], [5.521, 8.128, 2.003], [5.909, 6.263, 8.899], [8.437, 2.447, 4.853], [8.988, 9.159, 5.102], [2.754, 6.71, 10.705], [3.411, 0.141, 0.702], [6.648, 2.393, 9.326], [6.698, 0.663, 1.83], [5.406, 9.736, 8.935], [2.289, 6.99, 7.068], [1.234, 3.391, 5.242]], "O": [[9.816, 4.087, 6.115], [6.839, 8.652, 4.228], [2.79, 2.414, 0.26], [4.797, 4.861, 0.232], [4.443, 1.918, 2.103], [6.166, 9.581, 6.672], [9.232, 5.31, 8.458], [1.092, 4.561, 7.364], [3.278, 10.904, 9.07], [10.568, 1.497, 4.976], [3.827, 2.744, 5.854], [1.975, 8.806, 0.348], [4.49, 7.802, 7.632], [8.834, 1.764, 2.471], [5.602, 4.204, 2.576], [9.468, 9.618, 2.861], [3.484, 2.961, 8.261], [9.888, 9.154, 10.182], [9.986, 6.472, 10.612], [5.589, 0.653, 10.657], [5.344, 6.495, 4.064], [1.985, 9.799, 2.781], [6.193, 1.363, 4.446], [7.305, 5.207, 10.432], [3.104, 4.004, 3.52], [5.475, 1.031, 7.532], [3.184, 7.141, 2.313], [9.699, 7.46, 6.821], [0.417, 7.252, 2.394], [2.039, 10.383, 6.751], [0.919, 7.731, 8.798], [1.505, 6.311, 4.884], [9.46, 4.673, 1.269], [3.515, 8.159, 5.023], [3.821, 5.357, 6.042], [9.437, 6.785, 4.323], [7.594, 4.685, 4.682], [9.246, 3.201, 10.124], [7.83, 10.929, 9.096], [1.208, 1.771, 7.096], [7.205, 2.956, 0.802], [7.429, 9.401, 0.745], [3.129, 5.502, 8.818], [5.912, 4.117, 7.842], [4.234, 0.121, 5.457], [0.891, 0.535, 0.152], [1.835, 4.824, 1.069], [4.861, 10.222, 2.35], [2.287, 1.133, 4.078], [6.928, 6.647, 6.61], [0.457, 9.994, 4.915], [0.035, 2.698, 1.339], [7.74, 8.1, 9.146], [4.815, 7.917, 10.581], [0.858, 3.275, 9.541], [0.127, 4.589, 3.451], [10.232, 10.621, 7.431], [7.128, 6.145, 1.999], [8.748, 2.198, 7.683], [7.926, 0.317, 6.034]], "Zr": [[4.203, 1.845, 4.092], [5.587, 7.914, 5.747], [10.22, 3.53, 8.125], [9.799, 7.461, 8.868], [3.326, 1.068, 7.339], [8.703, 5.815, 6.069], [3.67, 3.748, 1.483], [2.565, 9.983, 4.734], [3.381, 5.975, 4.084]]}}, "run_times": ["melt and quench on the learned potential PET-MAD-S 1.6 (with VASP's single points, to correct its pressure), 6 runs (97 to 102 atoms): 4,480 to 4,862 s each on 4 vCPUs (Intel Xeon).", "r²SCAN+rVV10 relaxation in VASP, 6 runs (97 to 102 atoms): 376 to 539 s each on 16 vCPUs (AMD EPYC, Intel Xeon).", "r²SCAN response to a field in VASP, 4 runs (97 to 102 atoms): 1,303 to 2,356 s each on 16 vCPUs (AMD EPYC, Intel Xeon).", "r²SCAN+rVV10 force constants in VASP, 4 runs (97 to 102 atoms): 737 to 1,252 s each on 16 vCPUs (AMD EPYC, Intel Xeon).", "r²SCAN+rVV10 elastic constants in VASP, 6 runs (97 to 102 atoms): 822 to 1,809 s each on 16 vCPUs (AMD EPYC, Intel Xeon).", "HSE06 levels in VASP, 4 runs (97 to 102 atoms): 196 to 491 s each on 16 vCPUs (AMD EPYC, Intel Xeon).", "r²SCAN optical spectrum in VASP, 4 runs (97 to 102 atoms): 574 to 1,417 s each on 16 vCPUs (AMD EPYC, Intel Xeon)."]}